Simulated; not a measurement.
{"formula": "ZnBeTe2", "space_group": "Pmc2_1", "property": "effective masses", "method": {"name": "r²SCAN+rVV10 without spin–orbit coupling or phonons, as the bare bands' conductivity masses, averaged over each edge's carriers at 300 K", "program": "The DFT code and BoltzTraP2 26.3.1", "known_error": "In our tests against HSE06 with spin–orbit coupling, r²SCAN's mean masses were 8% off for the electrons of 12 semiconductors and 13% off for the holes of nine, which were mostly too light."}, "notes": ["A carrier's mass is the harmonic mean over directions.", "The distance to the next band is the least at one k-point, among the states within 0.1 eV of the edge.", "Spin–orbit coupling on its heavy atoms can change the masses markedly.", "Coordinates of k are in the reciprocal axes of the conventional cell.", "The remaining notes are on the crystal's structure and ground state.", "The gap in r²SCAN+rVV10 is typically 20 to 30% too narrow, by our tests.", "With spin–orbit coupling a gap in r²SCAN+rVV10 is usually too narrow, so it needn't be nearer the real one than the gap without."], "values": {"electron_mass_mₑ": 0.33, "electron_masses_by_direction_mₑ": {"along b": 0.17, "along a": 0.48, "along c": 0.87}, "electron_density_of_states_mass_mₑ": 0.48, "effective_density_of_conduction_states_at_300_K_per_cm3": 8.2e+18, "conduction_bottom_at": "zone-boundary point k = (0.5, 0.5, 0)", "distance_to_the_next_conduction_band_eV": 0.17, "hole_mass_mₑ": 0.51, "hole_masses_by_direction_mₑ": {"along a": 0.26, "along b": 0.99, "along c": 1.0}, "hole_density_of_states_mass_mₑ": 0.63, "effective_density_of_valence_states_at_300_K_per_cm3": 1.2e+19, "valence_top_at": "Γ", "distance_to_the_next_valence_band_eV": 0.04}, "structure": {"cell": {"a": 4.118, "b": 7.172, "c": 6.815}, "sites": [["Zn", "2a", 0, 0.1702, 0], ["Be", "2b", 0.5, 0.3381, 0.4963], ["Te", "2a", 0, 0.1796, 0.385], ["Te", "2b", 0.5, 0.3486, 0.8568]], "relaxed_in": "r²SCAN+rVV10", "starting_structure": "a calculated one from the Alexandria database"}, "ground_state": {"method": "r²SCAN+rVV10", "program": "dft", "energy_above_hull_meV_per_atom": 18, "magnetic_order": "none"}, "run_times": {"this_property": ["r²SCAN+rVV10 single point with band energies (8 atoms, 54 k-points, bands at 60 k-points): 21 s on 4 vCPUs (AMD EPYC).", "r²SCAN+rVV10 single point with band energies, 5 runs (8 atoms, 54 k-points): from 9 s (bands at 212 k-points) to 13 s (bands at 320 k-points) on 16 vCPUs (AMD EPYC), summing to 54 s.", "BoltzTraP2, band interpolation and Boltzmann transport (8 atoms, 5 bands, 742 irreducible k-points): 21 s on 4 vCPUs (Intel Xeon).", "Together these used 17 vCPU-minutes."]}}